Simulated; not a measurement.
{"material": "amorphous Al₀.₇Mg₀.₃O₀.₉₈N₀.₂₅ on GaN", "family": "amorphous insulators on GaN and silicon carbide", "design": {"channel": "GaN", "host": "Al", "guest": "Mg", "share": 0.3, "nitrogen": 0.2}, "what": "band alignment of amorphous Al₀.₇Mg₀.₃O₀.₉₈N₀.₂₅ on GaN(0001)", "method": "The line-up is the mean of 10 stacks in r²SCAN, and the insulator's edges are the median of 6 vibrating cells in dielectric-dependent PBE0. All were quenched with the learned potential PET-MAD. The channel's edges are HSE06's, with spin–orbit coupling. The code is our DFT code, but for the channel's lattice and spin–orbit shift and the permittivity, which are VASP's. The interfaces are abrupt, with no interlayer. A stack has a gap if r²SCAN gives it over 0.3 eV at its one k-point. The others are averaged in, and the barriers are unsound if they are the majority. The optical permittivity is from r²SCAN in VASP.", "check_against_measurements": {"summary": "Barriers for holes were compared with 18 photoemission values from three groups, mostly of simple oxides on GaN. A change of insulator within one group's values was 0.63 eV off, against 1.03 eV for predicting no change, but among the metal oxides alone it was hardly better than predicting no change. Barriers for electrons failed the same check (1.6 eV off, no better than no change), and oxynitrides, the interface's own dipole and the other properties are unchecked.", "properties": {"barrier for holes": {"bar": "missed, with an error in a change of 0.63 eV, where 0.5 was allowed and predicting no change gives 1.03", "least_change_taken_as_resolved": "0.65 eV"}}, "failed": {"barrier for electrons": "an error in a change of 1.63 eV, against a bar of 0.50 and 1.60 for predicting no change"}}, "known_limit": "Against 12 measured cases on GaN and SiC, ten of this method's conduction edges were within about 0.8 eV, as often high as low. MgO's was about 3 eV too low, and that of an oxide of Al and Ti 1.5 eV too high. So a change in the barrier for electrons between insulators was no better than predicting none.", "caveats": ["By our own rule, a cell is partly crystallised if its cations' strongest Bragg peak is over half a perfect crystal's. Glassy ones have 0.15 to 0.4 of it, and some lie between.", "The hybrid's gaps of these glasses can miss those of real films by about 2 eV either way. Silica's is 9.9 eV against a measured 8.9 (Afanas'ev and Stesmans, 2000), and MgO's barriers on GaN are 2.3 eV for holes and 0.1 for electrons, against a measured 1.2 and 2.8 (Supardan and colleagues, 2019)."], "against_photoemission": "This very pair wasn't compared. In the check's Al₂O₃ on GaN, the insulator's conduction edge over the channel's valence edge is 0.13 eV above the median of 3 series of measurements (whose values span 0.8 eV), and the barrier for holes is within 0.1 eV of the median of 2 series of measurements (whose values span 0.8 eV). Nitrogen moves the valence edge, and this design may miss by another amount.", "percent_of_stacks_with_a_gap": 100.0, "channel_gap_ev": 3.154, "values": {"electron_barrier_ev": 1.615, "hole_barrier_ev": 0.807, "insulator_gap_ev": 5.576}, "standard_errors_of_sampling": {"electron_barrier_ev": 0.089, "hole_barrier_ev": 0.1, "insulator_gap_ev": 0.071}, "partly_crystallised_but_counted_with_the_rest": {"stacks": "0 of 10", "cells_of_the_glass": "0 of 6"}, "definitions": "The barrier for holes is the channel's valence edge less the insulator's, and that for electrons is the insulator's conduction edge less the channel's. By our own rule, the glass's valence edge passes over one filled level for every 20 anions, which in oxides usually puts it 0.2 to 0.7 eV under the highest, and with nitrogen can put it further. Its conduction edge passes over up to as many empty levels that are spread over fewer than ten atoms.", "run_times": ["r²SCAN and HSE06 on the channel's crystal in our DFT code (4 atoms): 11 s on 16 vCPUs (Intel Xeon).", "melt, quench and vibrations of the glass with PET-MAD, 6 runs (127 atoms): 2,707 to 2,852 s each on 4 vCPUs (AMD EPYC).", "r²SCAN relaxation of the glass in our DFT code, 6 runs (127 atoms): 159 to 229 s each on 16 vCPUs (AMD EPYC, Intel Xeon).", "levels of the glass in our DFT code, once with HSE06 and twice with dielectric-dependent PBE0, 6 runs (127 atoms): 179 to 374 s each on 16 vCPUs (AMD EPYC).", "melt and quench of the insulator on the channel with PET-MAD, 10 runs (310 atoms): 842 to 1,916 s each on 16 vCPUs (AMD EPYC, Intel Xeon).", "r²SCAN relaxation of the stack in our DFT code, 10 runs (400 atoms): 292 to 769 s each on 16 vCPUs (AMD EPYC, Intel Xeon)."]}